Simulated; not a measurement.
{"formula": "TlSrCdBr5", "space_group": "C2/c", "property": "electric field gradients and quadrupole couplings", "method": {"name": "r²SCAN+rVV10", "program": "dft", "known_error": "In our tests on 74 crystals, 83 quadrupole couplings of various elements lay typically 10% from the measured ones, and within 25% four times in five, though small ones can be far off."}, "notes": ["The gradients are for atoms at rest. Vzz is the tensor's principal value of largest size. A coupling is the size of eQVzz/h, for the isotope's tabulated quadrupole moment Q (Stone, IAEA, INDC(NDS)-0833, 2021). A site's number counts its element's sites in the structure's order.", "Spin–orbit coupling is left out, which can move the gradients at and beside Tl. In our tests it moved some heavy elements' by next to nothing, and Bi's in Bi₂Se₃ by over half.", "We haven't compared a gradient at Tl with measurement, so the known error doesn't cover it.", "The remaining notes are on the crystal's structure and ground state.", "Without spin–orbit coupling, the gap in r²SCAN+rVV10 of a halide of Tl or Pb is typically about 10% too narrow.", "With spin–orbit coupling a gap in r²SCAN+rVV10 is usually too narrow, so it needn't be nearer the real one than the gap without."], "values": {"sites": {"Tl": {"Vzz_1e21_V_per_m2": 14.3, "asymmetry": 0.21}, "Sr": {"Vzz_1e21_V_per_m2": -4.91, "asymmetry": 0.09, "isotope": "87Sr", "quadrupole_coupling_size_MHz": 36.2, "highest_NQR_line_MHz": 6.03}, "Cd": {"Vzz_1e21_V_per_m2": -3.49, "asymmetry": 0.53}, "Br1": {"Vzz_1e21_V_per_m2": -7.35, "asymmetry": 0.49, "Vzz_axis": "at 80° to its shortest bond (to Sr)", "isotope": "79Br", "quadrupole_coupling_size_MHz": 54.8, "highest_NQR_line_MHz": 28.5}, "Br2": {"Vzz_1e21_V_per_m2": 20.3, "asymmetry": 0.21, "Vzz_axis": "towards a neighbouring Cd", "isotope": "79Br", "quadrupole_coupling_size_MHz": 152, "highest_NQR_line_MHz": 76.5}, "Br3": {"Vzz_1e21_V_per_m2": 19.9, "asymmetry": 0.1, "Vzz_axis": "towards a neighbouring Cd", "isotope": "79Br", "quadrupole_coupling_size_MHz": 148, "highest_NQR_line_MHz": 74.2}}}, "structure": {"cell": {"a": 9.492, "b": 12.829, "c": 10.351, "beta": 112.06}, "sites": [["Tl", "4e", 0, 0.3539, 0.25], ["Sr", "4a", 0, 0, 0], ["Cd", "4e", 0, 0.6773, 0.25], ["Br", "4e", 0, 0.1071, 0.25], ["Br", "8f", 0.1389, 0.2093, 0.626], ["Br", "8f", 0.1741, 0.4352, 0.9607]], "relaxed_in": "r²SCAN+rVV10", "starting_structure": "a calculated one from the Alexandria database"}, "ground_state": {"method": "r²SCAN+rVV10", "program": "dft", "energy_above_hull_meV_per_atom": 91, "magnetic_order": "none"}, "notes_on_the_results": {"notes": ["By Löwdin's projections, Br1's p orbital along the axis of Vzz holds 1.87 electrons, and the two across it 1.79 each on average; Br2's p orbital along the axis of Vzz holds 1.76 electrons, and the two across it 1.88 each on average; Br3's p orbital along the axis of Vzz holds 1.77 electrons, and the two across it 1.88 each on average. These counts move charge from anions to cations, so they compare only between sites with like neighbours, and to about 0.03 electron. In our tests an imbalance of under 0.2 electron followed the gradient poorly."]}, "run_times": {"this_property": ["r²SCAN+rVV10 single point with electric field gradients (16 atoms, 84 k-points): 28 s on 16 vCPUs (Intel Xeon).", "r²SCAN+rVV10 single point (16 atoms, 84 k-points): 29 s on 16 vCPUs (Intel Xeon).", "Together these used 15 vCPU-minutes."]}}